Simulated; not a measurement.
{"film": "amorphous In–Ga–Zn oxide (In:Ga:Zn = 2:2:1)", "defect": "one added H", "method": "Plane-wave PAW DFT in VASP 6.6.1, with the potentials In_d, Ga_d_GW, Zn, O and H, at 450 eV, in a periodic amorphous cell of about 72 metal atoms, made self-consistent at the one k-point (¼, ¼, ¼). Each run begins with a rough one in PBEsol, which in a charged cell gives a BRMIX warning, as it starts from neutral atoms. Every run is a single point at a structure that r²SCAN relaxed in our DFT code, in a cell that a learned potential had quenched. A defect's structure is a minimum from a search about one site. It needn't be the lowest there, nor its charge the stable one. The cell has one defect for about 100 O, and a uniform background cancels any charge. Its O are matched to the perfect film's by the least movement, which also names any vacant site, and a distance from the defect is from the nearest of that site and its H. r²SCAN and LAK are meta-GGAs, and HSE06 is a screened hybrid. A shift is a core electron's binding energy, as XPS sees it, less its element's mean in the perfect cell. An initial-state shift has no hole, and is that of the depth of r²SCAN's 1s level, for the metals too. A shift with the hole comes from the cost in total energy of taking an electron from one atom's O 1s, In 3d, Ga 2p or Zn 2p shell and out of the cell, while the valence electrons relax, without spin, and the atoms and the other core electrons are held. That cost less the 1s level's depth is set against its mean over eight O, or two atoms of that metal, drawn at random from the perfect cell, and the difference is added to the initial-state shift. A defect's cell is aligned with the perfect one on the levels of the half of the atoms that lie furthest from the defect. The atoms described are any hydroxyl's O, the nearest metal to any H on metal and, where electrons are trapped, the nearby metal or pair of metals whose spheres gain most s electrons in r²SCAN. Beside an H, those must also match the metals that hold the electrons in our DFT code. If that leaves no O or no metal, the most changed one is added, which is that within 4 Å whose 1s level the defect moves most, up or down. In, Ga and Zn count as bonded to O within 2.65, 2.35 and 2.5 Å, and to H within 2.45, 2.2 and 2.25, and H to O within 1.3.", "film's_making": "The film is modelled by 8 cubic, periodic and stoichiometric cells of 168 atoms, with no surface and no hydrogen of their own. A learned potential cooled each from a melt, at 10 K/ps from 1,900 to 700 K, at no pressure. r²SCAN relaxed the cells to zero pressure, though a cube keeps a shear stress of about 1 GPa, and aged them: it put a vacancy (neutral, and +2) or a proton at each O, or a hydride beside each metal atom, relaxed, undid that and relaxed again, and kept any form that was over 0.04 eV lower with no O–O or metal–metal bond. A wider search can still find lower ones. A sputtered or ALD film isn't made so, and its structure may differ.", "known_errors": "An initial-state shift can have the wrong sign beside a defect: in our first 450 or so defects, r²SCAN's hole added 0.4 to 1.0 eV at a hydroxyl, and took 0.3 to 1.0 eV from a metal with trapped electrons, 0.2 ± 0.1 from a hydride's metal and 0.1 ± 0.2 from an O beside a vacancy. Beside a charged defect that was alone, with no free carriers, the shifts would be roughly 0.2 eV higher for each positive charge and lower for each negative one, which can be 100% of them, and that isn't added. The few drawn atoms leave the zero of the shifts with a hole unsure by about 0.04 eV, or 8% of a shift of 0.5 eV. In five defects' cells, a cutoff of 600 eV or four k-points moved r²SCAN's shifts by at most 0.01 eV, or 2% of their mean size. Between gases, such shifts were within about 5% of those of PySCF with all electrons, though each metal had only two or three gases. No larger cell was tried, and no second code has repeated a film.", "lab_check": "Against hydroxyls' measured O 1s shifts in eight crystalline hydroxides and oxyhydroxides, r²SCAN's were 14% (0.16 eV) off on average, mostly too small, which passes our bar of 25%. LAK's and HSE06's were 12% off. In amorphous InGaZnO₄, ZnGa₂O₄ and ZnAl₂O₄, seven separations of O 1s from a metal's line, less the same in that metal's own oxide, were 92% (0.23 eV) off in r²SCAN, which misses that bar, though the sources themselves scatter by 0.1 to 0.3 eV. The shifts of metal–metal bonds in GaSe and InSe had the right sign and were 33% too small, but are too few for a test. No shift at a vacancy or a hydride was checked.", "series": "XPS shifts: added H atoms in amorphous In–Ga–Zn oxide (In:Ga:Zn = 2:2:1)", "cell": {"name": "cell 1, site 137", "atoms_with_no_defect": "In28 Ga28 Zn14 O98", "side_Å": 12.92, "film's_density_g/cm³": 5.88}, "charge": "−1", "hydrogen_is": "H on metal", "atoms_within_4_Å_of_the_defect_or_described_below,_by_their_numbers_in_this_cell,_xyz_in_Å": "H 168: 0.00 0.00 0.00; In 10: -1.09 1.03 1.16; In 7: 1.72 -0.82 0.14; O 142: 0.85 -2.12 -1.28; O 143: -0.02 2.68 0.22; O 153: -1.64 -0.90 2.02; O 137: -2.56 1.00 -0.41; O 152: 2.48 1.08 0.69; O 115: 1.37 -1.36 2.18; Zn 58: 0.56 2.45 -1.58; O 132: 0.99 1.03 -2.81; O 127: 0.36 1.65 2.66; Ga 45: 1.53 2.50 1.48; O 93: 2.96 -0.35 -1.65; In 13: -0.97 -3.07 -1.19; In 0: 1.66 -1.27 -3.00; In 6: -0.29 -2.17 2.98; Ga 46: -2.45 1.86 -2.07; Ga 28: -3.08 -1.66 1.22; O 113: -2.79 -2.45 -0.43; In 3: 1.90 0.38 3.35; O 85: -0.01 -3.84 0.82", "about_this_form": ["This form came from a search for H on metal, which usually isn't the lowest at this charge: in r²SCAN a hydroxyl beside a metal–metal bond is often lower."], "atoms": [{"line": "O 1s of atom 143", "is": "the most changed O within 4 Å", "neighbours_(and_how_many_O_each_metal_has)": "Zn at 1.91 Å (4 O), Ga at 2.00 Å (5 O), Zn at 2.06 Å (5 O), In at 2.18 Å (5 O)", "from_the_defect_Å": 2.69, "in_the_perfect_film": "Zn at 1.91 Å (4 O), Ga at 2.00 Å (5 O), In at 2.12 Å (5 O), Zn at 2.14 Å (5 O)", "moved_from_there_Å": 0.17, "initial-state_shift_in_r²SCAN_eV": -0.2, "of_which_the_change_from_the_perfect_film_eV": -0.3, "shift_with_the_hole_eV": {"r²SCAN": -0.26, "LAK": -0.32, "HSE06": -0.29}}, {"line": "In 3d of atom 10", "is": "the nearest metal to an H on metal", "neighbours": "O at 2.15, 2.18, 2.18, 2.18 and 2.31 Å; H at 1.89 Å; nearest metal Ga at 3.02 Å", "from_the_defect_Å": 1.89, "in_the_perfect_film": "O at 2.12, 2.13, 2.13, 2.15 and 2.18 Å; nearest metal Ga at 3.04 Å", "moved_from_there_Å": 0.29, "initial-state_shift_in_r²SCAN_eV": 0.03, "of_which_the_change_from_the_perfect_film_eV": -0.35, "shift_with_the_hole_eV": {"r²SCAN": -0.06, "LAK": -0.07, "HSE06": -0.07}}], "other_atoms_within_4_Å": {"columns": "the atom (and its neighbours), its distance from the defect in Å, its initial-state shift in r²SCAN, and the change in that from the perfect film, in eV", "rows": ["In 7 (5 O and 1 H, was 5 O) 1.92 -0.06 -0.12", "O 142 (In3) 2.62 -0.43 -0.20", "O 153 (In2Ga) 2.75 0.13 -0.15", "O 137 (InGa2) 2.77 0.24 -0.21", "O 152 (In2Ga) 2.79 -0.56 -0.19", "O 115 (In4, was In3) 2.91 -0.29 -0.01", "Zn 58 (4 O) 2.97 0.20 -0.01", "O 132 (In2Zn2) 3.15 -0.23 -0.06", "O 127 (In2Ga) 3.15 -0.31 -0.12", "Ga 45 (5 O) 3.28 -0.12 -0.08", "O 93 (In3Ga) 3.41 -0.17 0.04", "In 13 (5 O) 3.44 -0.41 -0.06", "In 0 (5 O) 3.66 -0.06 0.05", "In 6 (4 O) 3.69 0.32 -0.09", "Ga 46 (4 O) 3.71 0.25 -0.07", "Ga 28 (4 O) 3.71 -0.22 -0.19", "O 113 (In2Ga) 3.74 -0.26 -0.05", "In 3 (5 O) 3.87 -0.58 -0.04", "O 85 (In2Ga) 3.92 0.45 -0.07"]}, "initial-state_shifts_in_r²SCAN_of_the_cell's_98_O": {"mean_change_from_the_perfect_film_of_the_11_within_4_Å_eV": -0.12, "greatest_eV": {"here": 0.78, "at_the_same_sites_in_the_perfect_film": 1.0}, "number_over_+0.8_eV": {"here": 0, "at_the_same_sites_in_the_perfect_film": 2}}, "rough_addition_to_the_shifts_beside_the_defect_if_it_were_alone,_with_no_background_or_free_carriers,_as_a_point_charge_in_the_film's_calculated_static_permittivity_eV": -0.21, "mean_seconds_for_one_hole_on_16_vCPUs,_with_the_last_two_starting_from_r²SCAN's_orbitals": {"the start in PBEsol": 190, "r²SCAN": 304, "LAK": 377, "HSE06": 2298}, "run_times": ["r²SCAN ground state, with core levels and field gradients, in VASP, 2 runs (168 to 169 atoms): 613 to 822 s each on 16 vCPUs (AMD EPYC, Intel Xeon).", "single points with a core hole in r²SCAN, then LAK, then HSE06, in VASP, 2 runs (169 atoms): 2,869 to 3,471 s each on 16 vCPUs (AMD EPYC).", "LAK ground state, with core levels and field gradients, in VASP (169 atoms): 1,109 s on 16 vCPUs (AMD EPYC).", "HSE06 ground state, with core levels and field gradients, in VASP (169 atoms): 3,840 s on 16 vCPUs (AMD EPYC)."]}